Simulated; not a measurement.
{"formula": "GdIBr", "space_group": "Pm", "property": "refractive index and optical absorption", "method": {"name": "r²SCAN+rVV10 by independent particles, moved to HSE06's gap, without excitons, local fields, phonons or spin–orbit coupling", "program": "dft", "known_error": "We have no test on magnets, and in our tests on 54 other crystals with direct gaps over 1.2 eV, it missed the refractive index measured below the gap by 3% on average."}, "notes": ["In a magnet one shift for all transitions is crude, and those within an ion's own shell, which colour many such crystals, are missing. Local fields would lower the index and the absorption most for light polarised perpendicular to its layers. In our tests on four layered semiconductors, that index less the one within the layers was 0.2 to 0.6 too high, so a large birefringence may be half the real one, and a small one many times too small or of the wrong sign. If p, d or f levels of I form a band edge, spin–orbit coupling mixes them, which can brighten a weak or forbidden transition, though not one that parity forbids, and can shrink the spread between polarisations. r²SCAN+rVV10 misplaces the f levels of Gd, so the transitions from or to them are unreliable.", "The onsets share the error of HSE06's gap. In our tests on 150 semiconductors to which it gave 1 to 4 eV, HSE06 missed the measured gap by 0.3 eV on average, and was up to about 1 eV too narrow in ionic ones.", "The remaining notes are on the crystal's structure and ground state.", "r²SCAN+rVV10 can choose the wrong magnetic order, or give one to a crystal that really has none."], "caution": "The crystal's structure or ground state is in some doubt; see the notes after the results.", "structure": {"cell": {"a": 7.055, "b": 3.988, "c": 7.286, "beta": 91.83}, "sites": [["Gd", "1a", 0, 0, 0], ["Gd", "1b", 0.4154, 0.5, 0.0054], ["I", "1a", 0.3076, 0, 0.3145], ["I", "1b", 0.7943, 0.5, 0.2549], ["Br", "1a", 0.6234, 0, 0.7892], ["Br", "1b", 0.1019, 0.5, 0.7237]], "relaxed_in": "r²SCAN+rVV10", "starting_structure": "a calculated one from the Alexandria database"}, "values": {"refractive_index_at_long_wavelengths": 2.64, "electronic_permittivity": 6.95, "refractive_index_at_589_nm": 2.36, "refractive_index_at_589_nm_by_polarisation": {"along b": 1.61, "along c": 2.31, "along a": 3.09}, "birefringence_at_long_wavelengths": 0.911, "birefringence_at_589_nm": 1.476, "abbe_number": null, "onset_of_direct_absorption_at_1_per_μm_eV": 1.13, "onset_above_band_gap_eV": 0.01, "onset_of_direct_absorption_at_10_per_μm_eV": 1.28, "direct_absorption_at_589_nm_per_μm": 15, "efficiency_of_an_ideal_solar_cell_0.5_μm_thick_by_direct_absorption_percent": 33.0}, "ground_state": {"method": "r²SCAN+rVV10", "program": "dft", "energy_above_hull_meV_per_atom": 53, "magnetic_order": "antiferromagnetic"}, "notes_on_the_results": {"notes": ["Every transition is moved up by 0.31 eV, which makes the least direct gap 1.12 eV, as in HSE06. That is also its band gap.", "The transition across r²SCAN+rVV10's least direct gap is weak: its Kane energy 2|p|²/m is 0.11 eV, as a mean over polarisations. No transition at that point up to 3.0 eV higher has a mean Kane energy of 1 eV.", "Some polarisation reaches 1 per μm at 1.12 eV, and at 1.29 eV all of them do, a spread of 0.17 eV. The first polarisation lies along b and the last at 14° from c, 90° apart.", "Up to 8 eV, the mean ε₂, smoothed by 0.1 eV, has peaks of 7.1 at 1.4 eV, 4.3 at 3.3 eV and 7.0 at 7.4 eV.", "Light of 589 nm lies above the direct gap, so the index there is the real part of a complex one, which we haven't tested and which can change fast with the wavelength. The mean index doesn't rise from 656 nm to 486, where it is 2.23 and 2.01, so it has no Abbe number.", "Sunlight (AM1.5G) offers 43.7 mA/cm² above the band gap of 1.12 eV, of which a film 500 nm thick on a mirror, with no reflection at its front, absorbs 43.2. With only the radiative loss of a perfect absorber with that gap, a film's efficiency would be 33.0%.", "The remaining notes are on the crystal's structure and ground state.", "The crystal's relaxation began in space group P3m1 with 3 atoms in the primitive cell, and didn't keep that symmetry.", "At its size, the gap in r²SCAN+rVV10 is typically 20 to 40% too narrow, by our tests, and can be under half the real one."]}, "run_times": {"this_property": ["HSE06 single point with band energies (12 atoms, 24 k-points, bands at 6 k-points, spin-polarised): 2.4 min on 16 vCPUs (Intel Xeon).", "PBEsol+U single point (12 atoms, 6 k-points, spin-polarised): 15 s on 4 vCPUs (Intel Xeon).", "HSE06 single point (12 atoms, 24 k-points, spin-polarised): 85 s on 16 vCPUs (Intel Xeon).", "r²SCAN+rVV10 single point with independent-particle optics (12 atoms, 96 k-points, 48-point k-mesh for the optics, 203 bands, k·p interpolation between the k-points, spin-polarised): 2.3 min on 16 vCPUs (Intel Xeon).", "r²SCAN+rVV10 single point with independent-particle optics (12 atoms, 96 k-points, 1 k-point for the optics, 69 empty bands, spin-polarised): 2.1 min on 16 vCPUs (Intel Xeon).", "Together these used 2.2 vCPU-hours."]}}